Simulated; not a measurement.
{"conductor": "CuAl2 (θ phase)", "boundary": "Σ5 (310)[001] symmetric tilt boundary", "disorientation_deg": 36.9, "guest": "N as an interstitial", "series": ["The resistance that guests add to the Σ5 (310)[001] symmetric tilt boundary of CuAl2 (θ phase)", "The resistance that N adds to conductors' grain boundaries"], "method": "Landauer transmission at zero bias between two semi-infinite perfect crystals, from plane-wave PAW DFT in our DFT code, in r²SCAN, PBEsol and LAK (the meta-GGA of Lebeda, Aschebrock and Kümmel), all on one structure. The junction's potential comes from a slab of 163 atoms, with about 15 Å or more of each crystal, k-points that span 38 Å or more, a Gaussian smearing of 0.1 eV and no search for lower electronic states. Each crystal's potential comes from a bulk run of its own. The plane waves fade out smoothly around 510 eV in r²SCAN, 480 eV in PBEsol and 570 eV in LAK. The conductance per area, G, is averaged over the electrons' energies at 300 K, with the atoms at rest, and is summed over 861 inequivalent k-points in r²SCAN, which the program refined. With G₁ and G₂ the perfect crystals' ballistic conductances, the specific resistance is 1/G − (1/G₁ + 1/G₂)/2, a formula that takes the arriving electrons' directions to be randomised. 1 fΩ m² is 10⁻¹⁵ Ω m². Those sizes and methods are of the cell with 2.2 guests per nm². The clean boundary has the same cutoffs, in its own repeat.", "structure_found_by": "The clean boundary is flat, ordered and at 0 K. 829 trials on interatomic potentials, ranked by the learned potential PET-MAD, proposed its forms, at the crystal's own composition. r²SCAN relaxed the best in a periodic bicrystal, whose boundaries are about 13 Å apart, and this is the lowest that ended soundly, or the simplest that ties with it. It was then set between two perfect crystals at r²SCAN's lattice, which were held at the offset of that bicrystal's grains, and r²SCAN relaxed the 21 Å between them again, in a slab with about 7 Å or more of each. At 1.1 guests per nm², a learned potential proposed the guest's sites, r²SCAN relaxed 6 of them, and the lowest sound one was taken. Each denser cell starts from that site in a smaller repeat, with no new search, so it needn't be the lowest form at its coverage, and whether it would form wasn't calculated. Every cell was relaxed as a bicrystal with guests at one of its two boundaries, whose grains could part and slide, and then between perfect crystals as the clean one was. The guests are an ordered array, and not a random one. The dilute guest had no moment over 0.1 μB, so no cell has spin.", "tests": "On 15 ordered grain boundaries in 11 conductors, 25 Å of each crystal in the slab changed the resistance by at most 0.5%. Relaxing a region about 10 Å thicker around each of those boundaries changed its resistance by at most 2%. As a second code, SIESTA with TBtrans repeated 200 of our smaller ordered boundaries in PBEsol, on the same structures and by the same formula. Of those, 95 had a guest, and 183 were drawn at random. It gave no result on 2 more. Our DFT code's whole resistance differed from SIESTA's by a median 1.3%, and by at most 20%. In seven null tests, in which the guest was the host's own atom in a shaken supercell, the resistance came within 1.5% of the clean boundary's, and our margin for a real change is twice that. Without the refined run, what the guests add in the main method moved by a median 0.2% of the clean boundary's resistance, and by at most 3%, in 51 cells of 19 cases. A null test at copper's coherent twin was then 3.6% off, so without that run the margin is 7% at a boundary that reflects under a tenth.", "lab_check": "We found no usable measurement of what a known amount of an impurity adds to a boundary's resistance. On elemental metals' clean boundaries this method missed its lab check, as in earlier studies, since real polycrystals resisted up to several times as much.", "doubts": ["Some of these results are doubtful; see the notes after them."], "the_dilute_site": {"about": "In r²SCAN, PBEsol and RPBE, on r²SCAN's structures, scaled to each method's lattice, at a fixed length and at 0 K. A negative energy favours the boundary over the guest's lowest such site in the bulk. In 20 tests, twice the area moved such an energy by about 0.04 eV on average (3 to 6% of the mean size), and by 0.2 eV at most. The lab check above isn't of these energies.", "sort": "an added atom", "distance_from_the_boundary's_plane_A": 2.82, "segregation_energy_eV": {"r²SCAN": -0.18, "PBEsol": -0.16, "RPBE": -0.17}}, "by_coverage": [{"guests_per_nm2": 1.1, "guests'_spacing_along_their_rows_and_between_those_A": [9.6, 9.5], "doubts": ["Some of these results are doubtful; see the notes after them."], "results": {"r²SCAN": {"specific_resistance_fOhm_m2": 0.7, "conductance_per_fOhm_m2": 0.5617, "perfect_crystal's_ballistic_conductance_per_fOhm_m2": 0.926, "percent_of_channels_reflected": 39.3, "program's_estimate_of_the_k_sum's_error_in_the_conductance_percent": 0.9}, "PBEsol": {"specific_resistance_fOhm_m2": 0.65, "conductance_per_fOhm_m2": 0.5901, "perfect_crystal's_ballistic_conductance_per_fOhm_m2": 0.957, "percent_of_channels_reflected": 38.3, "program's_estimate_of_the_k_sum's_error_in_the_conductance_percent": 0.9}, "LAK": {"specific_resistance_fOhm_m2": 0.724, "conductance_per_fOhm_m2": 0.5483, "perfect_crystal's_ballistic_conductance_per_fOhm_m2": 0.909, "percent_of_channels_reflected": 39.7, "program's_estimate_of_the_k_sum's_error_in_the_conductance_percent": 0.9}}, "clean_boundary's_specific_resistance_fOhm_m2": {"r²SCAN": 0.502, "PBEsol": 0.447, "LAK": 0.524}, "added_resistance_fOhm_m2": {"r²SCAN": 0.198, "PBEsol": 0.202, "LAK": 0.2}, "added_as_percent_of_the_clean": {"r²SCAN": 39, "PBEsol": 45, "LAK": 38}, "agreement": "All 3 methods with a value have it raise the resistance, by 38% to 45%.", "in_r²SCAN": {"guest's_neighbours_within_1.25_times_its_shortest_bonds_A": {"Al": [1.88, 1.88, 1.89, 1.89]}, "widening_over_the_clean_boundary_A": 0.06, "grains'_slide_from_the_start_A": 0.02, "largest_change_in_a_distance_under_3.5_A_from_the_start_A": 0.03, "guest's_Bader_charge_e": "left out, as the program doubted its basins"}, "notes_on_the_results": {"doubts": ["In r²SCAN and PBEsol and LAK this cell or the clean one lacks the second, refined self-consistent run, so their difference is less sure."]}}, {"guests_per_nm2": 2.2, "guests'_spacing_along_their_rows_and_between_those_A": [4.8, 9.5], "doubts": ["Some of these results are doubtful; see the notes after them."], "results": {"r²SCAN": {"specific_resistance_fOhm_m2": 0.855, "conductance_per_fOhm_m2": 0.516, "perfect_crystal's_ballistic_conductance_per_fOhm_m2": 0.923, "percent_of_channels_reflected": 44.1, "program's_estimate_of_the_k_sum's_error_in_the_conductance_percent": 0.9}, "PBEsol": {"specific_resistance_fOhm_m2": 0.811, "conductance_per_fOhm_m2": 0.5386, "perfect_crystal's_ballistic_conductance_per_fOhm_m2": 0.956, "percent_of_channels_reflected": 43.7, "program's_estimate_of_the_k_sum's_error_in_the_conductance_percent": 1.0}, "LAK": {"specific_resistance_fOhm_m2": 0.879, "conductance_per_fOhm_m2": 0.5049, "perfect_crystal's_ballistic_conductance_per_fOhm_m2": 0.908, "percent_of_channels_reflected": 44.4, "program's_estimate_of_the_k_sum's_error_in_the_conductance_percent": 0.9}}, "clean_boundary's_specific_resistance_fOhm_m2": {"r²SCAN": 0.502, "PBEsol": 0.447, "LAK": 0.524}, "added_resistance_fOhm_m2": {"r²SCAN": 0.353, "PBEsol": 0.364, "LAK": 0.355}, "added_as_percent_of_the_clean": {"r²SCAN": 70, "PBEsol": 81, "LAK": 68}, "agreement": "All 3 methods with a value have it raise the resistance, by 68% to 81%.", "in_r²SCAN": {"guest's_neighbours_within_1.25_times_its_shortest_bonds_A": {"Al": [1.87, 1.87, 1.88, 1.89]}, "widening_over_the_clean_boundary_A": 0.11, "grains'_slide_from_the_start_A": 0.04, "largest_change_in_a_distance_under_3.5_A_from_the_start_A": 0.2, "guest's_Bader_charge_e": "left out, as the program doubted its basins"}, "notes_on_the_results": {"doubts": ["In r²SCAN and PBEsol and LAK this cell or the clean one lacks the second, refined self-consistent run, so their difference is less sure."]}}], "the_boundary": {"about": "In r²SCAN, for the clean boundary in the periodic bicrystal. A bond joins unlike atoms within 3.2 Å. An atom is disturbed if its neighbours lie, as a root mean square, over a tenth of the shortest bond from their places in either grain.", "lattice_constants_A": [6.001, 6.001, 4.8], "energy_J_m2": 0.273, "excess_volume_A3_per_A2": 0.07, "repeat's_area_A2": 45.5, "the_boundary's_plane_is": "a mirror", "disturbed_atoms_per_nm2": 22.0, "net_bonds_missing_per_nm2": 0.0, "shortest_distances_A": {"bicrystal": {"Al–Al": 2.64, "Al–Cu": 2.38, "Cu–Cu": 2.35}, "bulk": {"Al–Al": 2.7, "Al–Cu": 2.56, "Cu–Cu": 2.4}}}, "structure_at_2.2_guests_per_nm2": {"guest's_place_among_the_atoms_between_counted_from_0": 24, "repeat_in_the_plane_A": [[4.7997, 0.0, 0.0], [2.3999, 9.4891, 0.0]], "lower_crystal": {"fills_the_heights_below_A": 2.861, "vectors_A": [[4.7997, 0.0, 0.0], [-2.3999, 9.4891, 0.0], [-2.3999, 3.7956, 1.8978]], "atoms_A": [["Cu", 5.997, 8.554, 3.81], ["Cu", 8.397, 8.554, 3.81], ["Al", 4.797, 5.103, 5.968], ["Al", 7.197, 10.108, 5.448], ["Al", 4.797, 8.295, 6.052], ["Al", 7.197, 6.917, 5.363]]}, "atoms_between_A": [["Al", 4.796, 3.12, 3.467], ["Al", 4.797, 6.315, 3.543], ["Cu", 5.998, 8.555, 3.803], ["Cu", 3.598, 8.553, 3.807], ["Al", 2.394, 1.307, 4.064], ["Al", 2.398, 4.505, 4.154], ["Al", 2.41, 6.921, 5.36], ["Al", 4.79, 0.642, 5.407], ["Cu", 1.196, 2.862, 5.707], ["Cu", 3.59, 2.866, 5.709], ["Al", 4.775, 5.106, 5.958], ["Al", 4.797, 8.302, 6.052], ["Al", 2.394, 1.223, 7.28], ["Al", 2.384, 4.437, 7.313], ["Cu", 5.985, 6.641, 7.545], ["Cu", 3.585, 6.701, 7.67], ["Al", 2.403, 8.959, 7.794], ["Al", 4.804, 2.544, 7.935], ["Al", 4.757, 4.932, 9.108], ["Al", 4.852, 8.247, 9.196], ["Cu", 3.568, 1.034, 9.531], ["Cu", 1.178, 0.89, 9.587], ["Al", 2.36, 3.223, 9.73], ["Al", 2.315, 6.297, 9.811], ["N", 5.972, 7.588, 10.563], ["Al", 4.756, 2.534, 11.121], ["Al", 2.31, 8.922, 11.214], ["Cu", 3.569, 4.83, 11.368], ["Cu", 1.222, 4.644, 11.446], ["Al", 4.835, 6.909, 11.885], ["Al", 2.311, 0.837, 11.929], ["Cu", 3.545, 8.45, 13.36], ["Al", 4.742, 4.312, 13.413], ["Al", 4.732, 1.229, 13.441], ["Al", 2.361, 6.101, 13.469], ["Cu", 5.945, 8.504, 13.527], ["Al", 2.33, 3.155, 13.511], ["Al", 2.337, 0.726, 14.969], ["Al", 4.722, 6.959, 15.069], ["Cu", 3.518, 4.763, 15.412], ["Cu", 5.968, 4.775, 15.435], ["Al", 2.373, 8.8, 15.694], ["Al", 4.762, 2.573, 15.715], ["Al", 2.359, 6.399, 16.949], ["Al", 2.351, 3.216, 17.062], ["Cu", 1.16, 0.953, 17.235], ["Cu", 3.553, 0.965, 17.245], ["Al", 4.748, 8.21, 17.516], ["Al", 4.749, 5.014, 17.646], ["Al", 4.759, 2.588, 18.825], ["Al", 2.356, 8.918, 18.905], ["Cu", 5.953, 6.678, 19.165], ["Cu", 3.555, 6.672, 19.171], ["Al", 2.353, 4.437, 19.456], ["Al", 2.358, 1.233, 19.499], ["Al", 4.755, 8.314, 20.717], ["Al", 4.754, 5.111, 20.812], ["Cu", 3.557, 2.866, 21.064], ["Cu", 1.159, 2.865, 21.061], ["Al", 4.761, 0.626, 21.321], ["Al", 2.357, 6.93, 21.407], ["Al", 2.359, 4.511, 22.61], ["Al", 2.358, 1.31, 22.695], ["Cu", 3.558, 8.562, 22.962], ["Cu", 5.959, 8.563, 22.96], ["Al", 4.76, 6.324, 23.227], ["Al", 4.759, 3.129, 23.301]], "upper_crystal": {"fills_the_heights_above_A": 23.906, "vectors_A": [[-4.7997, 0.0, 0.0], [2.3999, -9.4891, 0.0], [2.3999, -3.7956, 1.8978]], "atoms_A": [["Cu", 1.16, 0.97, 17.264], ["Cu", -1.24, 0.97, 17.264], ["Al", 2.36, 4.421, 19.422], ["Al", -0.04, -0.583, 18.902], ["Al", 2.36, 1.23, 19.506], ["Al", -0.04, 2.608, 18.817]]}}, "notes_on_the_results": {"doubts": ["Its disturbed atoms lie in separate layers, or spread over more than 9 Å, so it may include a fault beside the named boundary, and its values are those of the whole."]}, "run_times": ["r²SCAN relaxation between two leads, in our DFT code (114 atoms): 16 s on one H200.", "r²SCAN relaxation of a bicrystal and its third vector, in our DFT code (169 atoms): 14 s on one H100.", "r²SCAN relaxation of a bicrystal and its third vector, in our DFT code, 3 runs (84 to 168 atoms): 37 to 113 s each on 32 vCPUs (AMD EPYC 9755, Intel Xeon).", "r²SCAN relaxation between two leads, in our DFT code, 2 runs (115 to 229 atoms): 110 to 271 s each on 32 vCPUs (AMD EPYC 9755, Intel Xeon).", "r²SCAN transmission in our DFT code (325 atoms): 364 s on one H100.", "PBEsol transmission in our DFT code (325 atoms): 373 s on one H100.", "LAK transmission in our DFT code, 2 runs (162 to 325 atoms): 117 to 439 s each on one H100.", "r²SCAN transmission in our DFT code, 2 runs (162 to 163 atoms): 1,588 to 2,709 s each on 32 vCPUs (AMD EPYC, Intel Xeon).", "PBEsol transmission in our DFT code, 2 runs (162 to 163 atoms): 996 to 2,071 s each on 32 vCPUs (AMD EPYC, Intel Xeon).", "LAK transmission in our DFT code (163 atoms): 5,312 s on 32 vCPUs (Intel Xeon)."]}